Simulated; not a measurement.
{"formula": "BaSrCrSnO6", "space_group": "F-43m", "property": "lattice thermal conductivity", "of": {"temperature_K": 300}, "method": {"name": "harmonic phonons by finite displacements in r²SCAN+U", "program": "Our DFT code for the forces and phonopy 4.13 for the interpolation, with our own scripts for the force constants and sums", "known_error": "In our tests of r²SCAN, 11 of 136 crystals with a measured structure had an imaginary mode, and in 7 crystals whose lowest mode was at 20i to 73i cm⁻¹, VASP's lay within 9 cm⁻¹ of it."}, "notes": ["Its magnetic state has less symmetry than its space group, as has any distortion that comes with it, which can split modes, and where it makes two kinds of one named point, the softer is listed.", "The values leave out spin–orbit coupling.", "The remaining notes are on the crystal's structure and ground state.", "r²SCAN+U can choose the wrong magnetic order, or give one to a crystal that really has none."], "caution": "Some of these results are doubtful; see the notes after them.", "structure": {"cell": {"a": 7.972}, "sites": [["Ba", "4a", 0, 0, 0], ["Sr", "4b", 0.5, 0.5, 0.5], ["Cr", "4c", 0.25, 0.25, 0.25], ["Sn", "4d", 0.75, 0.75, 0.75], ["O", "24g", 0.0077, 0.25, 0.25]], "relaxed_in": "r²SCAN+U (U = 1 eV on Cr)", "starting_structure": "a calculated one from the Alexandria database"}, "values": {"conductivity_W_per_m_K": null}, "ground_state": {"method": "r²SCAN+U", "program": "our DFT code", "energy_above_hull_meV_per_atom": 86, "magnetic_order": "ferromagnetic"}, "notes_on_the_results": {"notes": ["No conductivity was calculated, since the Boltzmann equation needs every phonon to be real.", "There are imaginary modes at 4 of the 4 wavevectors that were calculated. The lowest calculated mode is 736i cm⁻¹ at X. It has 100% of its kinetic energy on O, and moves the atoms mostly across the wavevector. O moves furthest. So the crystal, as calculated, would distort at 0 K. But the noise in the force constants is put at 0.15 eV/Å², far above the usual. With a Hubbard U that can mean that the slightest shifts rearrange the electrons, so that the forces aren't proportional to them. The size of that frequency then means little.", "With a Hubbard U, so large an imaginary mode, beside unusually noisy force constants, probably means that the electrons' calculated state is itself unstable, or nearly so, to an order of charges or orbitals that its cell or symmetry leaves out. It then doesn't show that the real crystal distorts. So none of its frequencies counts as a value.", "Its d or f orbitals are ordered, and how its modes split depends on which of their states the search found.", "The remaining notes are on the crystal's structure and ground state.", "In our tests on oxides of tetravalent or pentavalent Cr, so narrow a gap in r²SCAN with a U was typically a quarter of HSE06's. So it may be several times too narrow, though the only one that we could set against measurement was too wide."]}, "run_times": {"this_property": ["Our DFT code, r²SCAN+U single point (10 atoms, 8×8×8 k-mesh, spin-polarised): 49 s on 4 vCPUs (AMD EPYC).", "Our DFT code, r²SCAN+U single point, 61 runs (spin-polarised): from 29 s (10 atoms, 8×8×8 k-mesh) to 2.7 min (20 atoms, 256 k-points) on 16 vCPUs (AMD EPYC), summing to 1.8 h.", "Our DFT code, PBEsol+U single point, 11 runs (10 atoms, spin-polarised): from 8 s (50 k-points, light settings) to 33 s (4×4×4 k-mesh) on 4 vCPUs (AMD EPYC), summing to 2.9 min.", "Our DFT code, PBEsol+U search for the lowest filling of the orbitals, 2 runs (10 atoms, 3×3×3 k-mesh, spin-polarised, light settings): 5 to 19 s each on 4 vCPUs (AMD EPYC).", "Our DFT code, PBEsol+U relaxation (10 atoms, 5×5×5 k-mesh, spin-polarised, 7 steps): 23 s on 4 vCPUs (AMD EPYC).", "Our DFT code, PBEsol+U relaxation (10 atoms, 7×7×7 k-mesh, spin-polarised, 2 steps): 12 s on 16 vCPUs (AMD EPYC).", "Our DFT code, PBEsol+U single point with band energies (10 atoms, 7×7×7 k-mesh, bands at 113 k-points, spin-polarised): 18 s on 16 vCPUs (AMD EPYC).", "Our DFT code, PBEsol+U single point with band energies (10 atoms, 7×7×7 k-mesh, bands at 21 k-points, spin-polarised): 26 s on 4 vCPUs (AMD EPYC).", "Our DFT code, PBEsol+U DFPT permittivity and Born charges with their ground state (10 atoms, 7×7×7 k-mesh, further k-points of its own for the field's response, spin-polarised): 45 s on 16 vCPUs (AMD EPYC).", "phonopy, phonon spectrum and thermal properties from given force constants (10 atoms): 3 s on 4 vCPUs (AMD EPYC).", "phonopy, phonon density of states from given force constants (10 atoms): 2 s on 4 vCPUs (AMD EPYC).", "Together these used 29 vCPU-hours."]}}